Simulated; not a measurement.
{"property": "binding energies and charge levels of a defect pair", "host": "wurtzite BeO", "formula": "BeO", "space_group": "P6_3mc", "defect": "a vacancy of O next to an interstitial H", "symbol": "v_O–H_i", "method": "The defects' values and the gaps are calculated by DFT, and not measured. The main ones are the hybrid HSE06's, with PBE0's and r²SCAN's beside them where those were obtained. The program is the DFT code, a plane-wave PAW code, at 420 eV, with one mean-value k-point in each supercell. In every functional the cell is held at r²SCAN's lattice, and the host's sites and the distances between them are r²SCAN's. At each charge r²SCAN relaxed many starts in the small cell (sites, bonds made or broken, spins and random moves), and the best of those in the main cell. HSE06 then relaxed the best few at the charges that might be stable, with further starts where a carrier might settle on one atom. PBE0, whose gap is wider, relaxed HSE06's lowest states again. Charged cells have Kumagai and Oba's correction (Phys. Rev. B 89, 195205), by our own code, with the static permittivity. Band edges are the perfect crystal's in the same functional, a hybrid's from a coarse mesh plus r²SCAN's change to a fine one, and they aren't shifted to the measured gap. As a check of the size, r²SCAN's lowest structures were relaxed again in the large cell. There is no spin–orbit coupling, dispersion term or vibrational energy. Each run's spin is collinear and fixed. Open shells with no net spin were tried only on dangling bonds in a covalent crystal, or where some moments had turned over by themselves. Holes on separate anions were mostly tried only with parallel spins, so their net spin is undecided.", "known_error": "Against 60 measured levels of pairs, most of them in Si and none a deep one in an oxide, this method's HSE06 missed by 0.09 eV on average and by at most 0.42, so close levels or spins may be in the wrong order, and 14 of the 60 came out metastable or at or beyond a band's edge. Against 18 measured binding energies HSE06 missed by 0.21 eV on average and by at most 0.74, nearly always binding too strongly. Other functionals' values weren't checked against measurements. Levels in wide-gap oxides and nitrides are probably less sure, since they move with the share of exact exchange. The large cell moved about 95% of r²SCAN's levels and bindings by 0.09 eV or less, though it tends to move a layered host's further. Searching 61 defects again, with three times the random moves, found a lower state in HSE06 for 5 of them, by 0.2 to 0.5 eV, and at 7 of 183 stable charges.", "definitions": "The two parts are nearest neighbours of their kinds of site, and an interstitial lies beside its partner or on an atom beside it. A binding energy is the separate parts' energy less the pair's, so it's positive where they attract. At a fixed charge the parts share it in the cheapest way that their counted states allow, which may leave a hole (h⁺) or an electron (e⁻) to the crystal. At a given Fermi level each has its own stable charge, and electrons come and go at that level. A neutral defect is the lowest of its neutral state and its charged ones with their carriers given to the crystal, at the band's edge or self-trapped. Each charge has the lowest sites, shape and spin that were found for it, so a level may join states on unlike sites. Levels are thermodynamic. Stable charges, structures and unlabelled values are HSE06's. A level at or just beyond an edge is of a localised state, and may lie inside the real gap, above all where HSE06's is too narrow. Another functional's values are for the same charges, from its own valence band, and may lie outside its own gap. They're left out where no such state was obtained in it, or its lowest isn't counted. A state isn't counted if a carrier has over 30% of its weight spread on the far half of the atoms, so shallow, hydrogen-like levels are missing, and such a donor or acceptor shows as charged across the gap. Nor is one in which the host breaks down at an extreme charge, by joining its anions with more holes than the parts bring or by further atoms leaving their sites, though most that have a milder charge's shape do count, as do most pairs with v_O at +2. Such states weren't searched in full. A state's energy is its cell's less the perfect cell's, with its electrons exchanged at the valence band's top and no reservoir for its atoms. Its nearest atoms are in Å from its middle. An atom's moment is the spin in its share of the cell, which can be a neighbour's dangling bond's. A small v is a vacancy.", "notes_with_values_in_HSE06_unless_they_name_another_method": ["Some of these results are doubtful; see the notes after them."], "band_gap_eV": {"HSE06": 9.58, "PBE0": 10.33, "r2SCAN": 8.55}, "binding_energies": {"at_fixed_charge": [{"reaction": "v_O(+2) + H_i(+1) → v_O–H_i(+3)", "binding_eV": {"HSE06": -1.13, "PBE0": -1.13, "r2SCAN": -1.14, "r2SCAN_in_the_large_cell": -1.12}}, {"reaction": "v_O(0) + H_i(+1) → v_O–H_i(+1)", "binding_eV": {"HSE06": 3.86, "PBE0": 3.86, "r2SCAN": 4.08, "r2SCAN_in_the_large_cell": 4.08}}, {"reaction": "v_O(0) + H_i(-1) → v_O–H_i(-1)", "binding_eV": {"HSE06": 0.73, "PBE0": 0.73, "r2SCAN": 0.77, "r2SCAN_in_the_large_cell": 0.77}}, {"reaction": "v_O(-2) + H_i(-1) → v_O–H_i(-3)", "binding_eV": {"HSE06": 0.75, "PBE0": 0.75, "r2SCAN": 0.78, "r2SCAN_in_the_large_cell": 0.71}}], "by_fermi_level_in_HSE06": [{"fermi_level": "the valence band's top", "reaction": "v_O(+2) + H_i(+1) → v_O–H_i(+3)", "binding_eV": {"HSE06": -1.13}}, {"fermi_level": "mid-gap", "reaction": "v_O(0) + H_i(+1) → v_O–H_i(+1)", "binding_eV": {"HSE06": 3.86}}, {"fermi_level": "the conduction band's bottom", "reaction": "v_O(-4) + H_i(-1) → v_O–H_i(-3) + 2 e⁻", "binding_eV": {"HSE06": -0.73}}], "between_neutral_defects_in_HSE06": {"binding_eV": {"HSE06": 2.71}, "with_their_carriers_in_the_crystal": []}}, "stable_charges_in_HSE06": [3, 1, -1, -3], "charge_transition_levels": [{"transition": "(+3/+1)", "above_valence_band_eV": {"HSE06": 1.56, "PBE0": 1.94, "r2SCAN": 0.62, "r2SCAN_in_the_large_cell": 0.63}, "below_conduction_band_in_HSE06_eV": 8.01}, {"transition": "(+1/-1)", "above_valence_band_eV": {"HSE06": 7.07, "PBE0": 7.46, "r2SCAN": 6.32, "r2SCAN_in_the_large_cell": 6.31}, "below_conduction_band_in_HSE06_eV": 2.51}, {"transition": "(-1/-3)", "above_valence_band_eV": {"HSE06": 8.39, "PBE0": 8.78, "r2SCAN": 7.66, "r2SCAN_in_the_large_cell": 7.68}, "below_conduction_band_in_HSE06_eV": 1.18}], "levels_of_metastable_charges_between": [{"transition": "(+1/0)", "above_valence_band_eV": {"HSE06": 7.39, "r2SCAN": 6.56}, "below_conduction_band_in_HSE06_eV": 2.18}, {"transition": "(0/-1)", "above_valence_band_eV": {"HSE06": 6.75, "r2SCAN": 6.08}, "below_conduction_band_in_HSE06_eV": 2.83}, {"transition": "(-1/-2)", "above_valence_band_eV": {"HSE06": 8.67, "r2SCAN": 7.82}, "below_conduction_band_in_HSE06_eV": 0.9}, {"transition": "(-2/-3)", "above_valence_band_eV": {"HSE06": 8.11, "r2SCAN": 7.49}, "below_conduction_band_in_HSE06_eV": 1.46}], "parts_alone": {"v_O": {"stable_charges_in_HSE06": [2, 1, 0, -2, -4], "charge_transition_levels": [{"transition": "(+2/+1)", "above_valence_band_eV": {"HSE06": 4.02, "PBE0": 4.4, "r2SCAN": 3.12, "r2SCAN_in_the_large_cell": 3.12}, "below_conduction_band_in_HSE06_eV": 5.55}, {"transition": "(+1/0)", "above_valence_band_eV": {"HSE06": 4.08, "PBE0": 4.46, "r2SCAN": 3.34, "r2SCAN_in_the_large_cell": 3.34}, "below_conduction_band_in_HSE06_eV": 5.49}, {"transition": "(0/-2)", "above_valence_band_eV": {"HSE06": 8.41, "PBE0": 8.8, "r2SCAN": 7.66, "r2SCAN_in_the_large_cell": 7.65}, "below_conduction_band_in_HSE06_eV": 1.17}, {"transition": "(-2/-4)", "above_valence_band_eV": {"HSE06": 8.83, "PBE0": 9.23, "r2SCAN": 8.07, "r2SCAN_in_the_large_cell": 8.05}, "below_conduction_band_in_HSE06_eV": 0.74}], "levels_of_metastable_charges_between": [{"transition": "(0/-1)", "above_valence_band_eV": {"HSE06": 8.57, "PBE0": 8.96, "r2SCAN": 7.71, "r2SCAN_in_the_large_cell": 7.71}, "below_conduction_band_in_HSE06_eV": 1.01}, {"transition": "(-1/-2)", "above_valence_band_eV": {"HSE06": 8.25, "PBE0": 8.63, "r2SCAN": 7.61, "r2SCAN_in_the_large_cell": 7.59}, "below_conduction_band_in_HSE06_eV": 1.33}, {"transition": "(-2/-3)", "above_valence_band_eV": {"HSE06": 8.93, "PBE0": 9.33, "r2SCAN": 8.11, "r2SCAN_in_the_large_cell": 8.19}, "below_conduction_band_in_HSE06_eV": 0.64}, {"transition": "(-3/-4)", "above_valence_band_eV": {"HSE06": 8.74, "PBE0": 9.13, "r2SCAN": 8.03, "r2SCAN_in_the_large_cell": 7.91}, "below_conduction_band_in_HSE06_eV": 0.84}]}, "H_i": {"stable_charges_in_HSE06": [1, -1], "charge_transition_levels": [{"transition": "(+1/-1)", "above_valence_band_eV": {"HSE06": 5.51, "PBE0": 5.89, "r2SCAN": 4.66, "r2SCAN_in_the_large_cell": 4.66}, "below_conduction_band_in_HSE06_eV": 4.07}], "levels_of_metastable_charges_between": [{"transition": "(+1/0)", "above_valence_band_eV": {"HSE06": 6.24, "r2SCAN": 5.29}, "below_conduction_band_in_HSE06_eV": 3.33}, {"transition": "(0/-1)", "above_valence_band_eV": {"HSE06": 4.77, "r2SCAN": 4.04}, "below_conduction_band_in_HSE06_eV": 4.81}]}}, "states": [{"method": "HSE06", "charge": 3, "stable_for_fermi_levels_eV": [0.0, 1.56], "net_spin_μB": 0, "structure": "One H lies between the sites, with 1 O at 0.96 Å. A 4-fold site of O is empty, 2.55 Å from the H. Of the host's other atoms, these have drawn together: Be–Be from 2.68 to 2.19 Å, Be–Be from 2.68 to 2.15 Å, Be–O from 2.72 to 1.72 Å and Be–Be from 2.68 to 2.15 Å. Of the host's other atoms, these have drawn apart: Be–O from 1.65 to 2.73 Å.", "energy_eV": {"HSE06": 547.45}, "of_which_Kumagai_Oba_correction_eV": 1.946, "nearest_atoms": ["H -1.22 0.04 -0.38", "O -1.41 -0.03 0.56", "Be -1.52 -0.05 -2.17", "O -0.15 0.73 -1.85", "Be -0.43 1.02 1.18", "Be 1.22 -1.99 1.06", "Be 2.91 0.94 1.06", "Be -1.48 -1.67 0.99", "O -1.47 -1.60 -1.86", "Be 1.22 -0.05 -1.91"], "next_state_found": {"method": "HSE06", "higher_by_eV": {"HSE06": 0.03}, "net_spin_μB": 0, "structure": "One H lies between the sites, with 1 O at 0.96 Å. A 4-fold site of O is empty, 1.53 Å from the H. Of the host's other atoms, these have drawn together: Be–Be from 2.68 to 2.16 Å, O–Be from 2.72 to 1.71 Å, Be–Be from 2.68 to 2.16 Å and Be–O from 2.72 to 1.93 Å. Of the host's other atoms, these have drawn apart: Be–O from 1.65 to 2.56 Å."}}, {"method": "HSE06", "charge": 1, "stable_for_fermi_levels_eV": [1.56, 7.07], "net_spin_μB": 0, "structure": "One H lies on a 4-fold site of O, with 4 Be at 1.78 to 1.92 Å.", "energy_eV": {"HSE06": 550.574}, "of_which_Kumagai_Oba_correction_eV": 0.2, "nearest_atoms": ["H 0.00 0.00 0.02", "Be 0.00 -1.69 0.57", "Be 1.47 0.85 0.57", "Be -1.47 0.85 0.57", "Be 0.00 0.00 -1.91"]}, {"method": "HSE06", "charge": 0, "stable_for_fermi_levels_eV": null, "net_spin_μB": 1, "structure": "One H lies between the sites, with 2 Be at 1.47 to 1.51 Å. A 4-fold site of O is empty, 0.52 Å from the H. Its largest moments, in μB, are 0.26 on Be, 0.25 on Be and 0.17 on H.", "energy_eV": {"HSE06": 557.967}, "of_which_Kumagai_Oba_correction_eV": 0}, {"method": "HSE06", "charge": -1, "stable_for_fermi_levels_eV": [7.07, 8.39], "net_spin_μB": 0, "structure": "One H lies between the sites, with 3 Be at 1.37 to 1.57 Å. A 4-fold site of O is empty, 1.71 Å from the H.", "energy_eV": {"HSE06": 564.713}, "of_which_Kumagai_Oba_correction_eV": 0.282, "nearest_atoms": ["H 0.00 -0.71 0.48", "Be -1.17 -0.12 0.07", "Be 1.17 -0.13 0.08", "Be 0.00 2.20 -0.01", "Be 0.00 -2.22 0.08", "Be 0.00 0.74 -2.06", "O 1.39 -0.05 1.78", "O -1.39 -0.05 1.78", "O 1.44 -1.68 -0.56", "O -1.44 -1.68 -0.56", "O 0.00 -2.41 1.75", "Be 0.00 0.70 2.24"], "next_state_found": {"method": "HSE06", "higher_by_eV": {"HSE06": 0.2}, "net_spin_μB": 0, "structure": "One H lies between the sites, with 2 Be at 1.32 to 1.55 Å. A 4-fold site of O is empty, 0.88 Å from the H. Of the host's other atoms, these have drawn together: Be–Be from 2.68 to 2.19 Å, Be–Be from 2.68 to 2.10 Å and Be–Be from 2.68 to 2.13 Å. Of the host's other atoms, these have drawn apart: Be–O from 1.65 to 2.35 Å."}}, {"method": "HSE06", "charge": -2, "stable_for_fermi_levels_eV": null, "net_spin_μB": 1, "structure": "One H lies between the sites, with 2 Be at 1.34 to 1.42 Å. Of the host's other atoms, these have drawn together: Be–Be from 2.68 to 2.15 Å, Be–Be from 2.68 to 2.07 Å, Be–Be from 2.69 to 2.12 Å, Be–Be from 2.69 to 2.18 Å and Be–Be from 2.68 to 2.16 Å, and 1 more pairs. Of the host's other atoms, these have drawn apart: Be–O from 1.65 to 2.25 Å, Be–O from 1.64 to 2.15 Å and Be–O from 1.65 to 2.46 Å. Its largest moments, in μB, are 0.28 on Be, 0.14 on Be and 0.11 on Be.", "energy_eV": {"HSE06": 573.386}, "of_which_Kumagai_Oba_correction_eV": 1.033}, {"method": "HSE06", "charge": -3, "stable_for_fermi_levels_eV": [8.39, 9.58], "net_spin_μB": 0, "structure": "One H lies between the sites, with 2 Be at 1.33 to 1.43 Å. Of the host's other atoms, these have drawn together: Be–Be from 2.68 to 2.04 Å, O–Be from 2.72 to 1.68 Å, Be–Be from 2.68 to 2.15 Å, Be–Be from 2.69 to 1.89 Å and Be–Be from 2.68 to 2.12 Å, and 2 more pairs. Of the host's other atoms, these have drawn apart: O–Be from 1.65 to 2.58 Å, O–Be from 1.64 to 2.50 Å, Be–O from 1.65 to 2.52 Å and Be–O from 1.65 to 2.40 Å.", "energy_eV": {"HSE06": 581.499}, "of_which_Kumagai_Oba_correction_eV": 2.182, "nearest_atoms": ["H 0.00 0.00 0.00", "Be -0.57 -1.01 -0.65", "Be -1.08 0.81 -0.50", "Be -1.16 -0.48 1.23", "Be 1.46 1.09 -0.34", "O 1.81 -0.31 -0.97", "O 0.16 -1.22 1.82", "O -1.21 1.16 1.41", "O 0.22 2.01 -0.90"], "next_state_found": {"method": "HSE06", "higher_by_eV": {"HSE06": 0.32}, "net_spin_μB": 0, "structure": "One H lies between the sites, with 2 Be at 1.29 to 1.52 Å. Of the host's other atoms, these have drawn together: Be–Be from 2.72 to 1.99 Å, Be–Be from 2.68 to 2.22 Å and Be–Be from 2.68 to 2.09 Å. Of the host's other atoms, these have drawn apart: Be–O from 1.65 to 2.55 Å."}}], "search": {"charges_tried": [-7, -6, -5, -4, -3, -2, -1, 0, 1, 2, 3], "r2SCAN_relaxations_in_the_small_cell": 633, "r2SCAN_relaxations_in_the_main_cell": 90, "HSE06_relaxations": 32}, "host_crystal": {"lattice": "relaxed in r²SCAN", "primitive_cell_Å": ["2.6903 0.0000 0.0000", "-1.3452 2.3299 0.0000", "0.0000 0.0000 4.3696"], "atoms_Å": ["Be 0.0000 1.5532 0.0005", "Be 1.3452 0.7766 2.1854", "O 0.0000 1.5532 1.6512", "O 1.3452 0.7766 3.8360"], "static_permittivity_in_r2SCAN_xx_yy_zz": [6.7, 6.7, 7.5], "supercells": {"small": {"atoms": 104, "nearest_image_Å": 9.7}, "main": {"atoms": 224, "nearest_image_Å": 12.5, "matrix": [[-3, -5, 1], [-5, -3, -1], [4, 1, -2]], "k_point": [0.105, -0.188, -0.333]}, "large": {"atoms": 456, "nearest_image_Å": 16}}}, "notes_on_the_results": {"notes_with_values_in_HSE06_unless_they_name_another_method": ["v_O–H_i(+1) is simply that atom on the vacancy's site.", "As the cell gives it, v_O–H_i would also take the charge -5 within 0.3 eV of the conduction band. That isn't counted, as those electrons may be the host's own, and so may those of any level as near to that band.", "v_O(-4) has more electrons than such parts usually hold, near the conduction band, so some may be the host's own.", "v_O(-4) has no site that counts as empty, since an atom has moved to within 1 Å of the vacancy's.", "v_O(-4) has a charge correction of 3.8 eV, so its energy is less sure.", "v_O(-4) fits a point charge poorly, so its correction may be off by 0.2 eV, by a rough estimate.", "v_O(-4) has a state in which atoms of the host have left their sites to take the further electrons, which isn't counted. It would lie under the more positive charges for a Fermi level above 8.77 eV. The state that is given lies 0.13 eV above it.", "As the cell gives it, H_i would also take the charge -3 within 0.3 eV of the conduction band. That isn't counted, as those electrons may be the host's own, and so may those of any level as near to that band."]}, "run_times": ["search of many r²SCAN relaxations, four at a time, in the small cell, 16 runs (103 to 105 atoms): 499 to 1,078 s each on 16 vCPUs (AMD EPYC, Intel Xeon).", "r²SCAN relaxation, in the main cell, 91 runs: 31 to 296 s each on 8 vCPUs (AMD EPYC, Intel Xeon).", "HSE06 band edges, in the primitive cell (4 atoms): 8 s on 32 vCPUs (AMD EPYC).", "r²SCAN band edges, in the primitive cell, 2 runs (4 atoms): 6 to 8 s each on 32 vCPUs (AMD EPYC).", "HSE06 relaxation, in the main cell, 32 runs: 5 to 15 s each on one H100.", "r²SCAN relaxation, in the large cell, 6 runs: 4 to 8 s each on one H100.", "PBE0 relaxation, in the main cell, 6 runs: 5 s each on one H100.", "PBE0 band edges, in the primitive cell (4 atoms): 6 s on 32 vCPUs (AMD EPYC)."]}